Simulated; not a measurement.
{"formula": "Cs3Mo2O7Br", "space_group": "P6_3/mmc", "property": "lattice thermal conductivity", "of": {"temperature_K": 300}, "method": {"name": "the phonons' Boltzmann equation with three-phonon, four-phonon and isotope scattering, and wave-like tunnelling between branches, on forces from r²SCAN", "program": "The DFT code, phono3py 4.13 and FourPhonon 1.3, with our own scripts for the force constants", "known_error": "In our tests near 300 K, some in PBEsol, crystals that were too anharmonic for this method or had imaginary modes came out at 0.3 to 4 times the measured value."}, "notes": ["An element's sites are numbered in the order in which the structure lists them.", "Wavevectors q are in the reciprocal axes of the conventional cell.", "The remaining notes are on the crystal's structure and ground state.", "In a wide-gap oxide of Ti, V, Nb, Ta, Mo or W, the gap in r²SCAN is typically 0 to 15% below the measured edge of absorption, by our tests."], "caution": "Some of these results are doubtful; see the notes after them.", "structure": {"cell": {"a": 6.428, "c": 16.622}, "sites": [["Cs", "2c", "1/3", "2/3", 0.25], ["Cs", "4f", "1/3", "2/3", 0.5419], ["Mo", "4e", 0, 0, 0.1363], ["O", "2b", 0, 0, 0.25], ["O", "12k", 0.1462, 0.2924, 0.0997], ["Br", "2d", "1/3", "2/3", 0.75]], "relaxed_in": "r²SCAN", "starting_structure": "a measured one from the Crystallography Open Database"}, "values": {"conductivity_W_per_m_K": null}, "ground_state": {"method": "r²SCAN", "program": "dft", "energy_above_hull_meV_per_atom": 0, "magnetic_order": "none"}, "notes_on_the_results": {"notes": ["The conductivity isn't settled, since the calculation gives its phonons a mean width of 13.1% of their frequencies, which is too wide for the method, whose limit is 8%. That width may be the method's error, since the crystal has stiff bonds, with phonons up to 959 cm⁻¹, and where such bonds swing, as in a molecular ion, this method can overstate four-phonon scattering. Without four-phonon scattering, whose calculated rates are unsure once they are so high, the mean width would be 4.6%. The fitted force constants give no imaginary phonon.", "The solution itself came to 0.55 W/(m K), as a mean over directions. That and the figures below may be far off, and count as no values. In our tests, crystals that were too anharmonic mostly came out at 0.4 to 0.9 times their measured conductivities, but CuI at 4 times. The force constants were fitted to the forces in 46 randomly displaced supercells, with Born charges found by perturbation theory with r²SCAN.", "By direction, the solution came to 0.53 W/(m K) in the plane of a and b, and 0.60 along c.", "The heat capacity is 1.48 MJ/(m³ K). In displacements as large as classical thermal motion's, the cubic forces are 16% of the harmonic ones. The strongest bonds set that figure, which says little of a loosely held atom. Over all the modes, most of which carry little heat, the phonons' widths are on average 13.1% of their frequencies, and would be 4.6% without four-phonon scattering. Four-phonon collisions make 28% of the scattering of those that carry the heat.", "Half of the heat is carried by phonons below 29 cm⁻¹, and nine tenths below 210, in a spectrum that reaches 959 and whose widest gap runs from 411 to 799. Half is carried by free paths of over 4.3 nm, in modes that hold 1.2% of the heat capacity. Half is carried by phonons that are faster than 1.4 km/s, and half by those that live longer than 3.0 ps. These medians follow whichever modes still carry the heat, so more scattering can raise them.", "By frequency, in steps of 100 cm⁻¹ from zero, the shares of the heat are 89, 0, 1, 4, 0, 0, 0, 0 and 4%, with 1% above 900. By branch, counted from the lowest at each wavevector, the first 6 carry 14, 17, 15, 6, 14 and 3%, and the other 72 together 32%.", "These are the 8 modes with the largest shares of the heat on this mesh of 243 wavevectors, each with its number of equivalent wavevectors, its frequency, speed and lifetime, and their joint share: branch 3 at q = (1/9, 0, 0), ×6, 18 cm⁻¹, 2.6 km/s, 11 ps, 7.5%; branch 5 at q = (1/9, 0, 1/3), ×12, 29 cm⁻¹, 2.8 km/s, 4.8 ps, 6.8%; branch 5 at q = (0, 0, 1/3), ×2, 24 cm⁻¹, 3.4 km/s, 11 ps, 5.2%; branch 2 at q = (1/9, 0, 1/3), ×12, 16 cm⁻¹, 1.6 km/s, 8.6 ps, 4.2%; branch 2 at q = (1/9, 0, 0), ×6, 11 cm⁻¹, 1.7 km/s, 12 ps, 3.4%; branch 1 at q = (1/9, 0, 0), ×6, 9 cm⁻¹, 1.3 km/s, 20 ps, 3.2%; branch 1 at q = (1/9, 0, 1/3), ×12, 14 cm⁻¹, 1.4 km/s, 7.8 ps, 2.8%; branch 2 at q = (1/9, 1/9, 1/3), ×12, 22 cm⁻¹, 1.5 km/s, 5.5 ps, 1.8%. The modes nearest Γ also stand for the longer waves that the mesh misses, so their shares, and those of the lowest frequencies, depend on the mesh. The four-phonon rates are sampled at random, so the lifetime and share of a mode that is scattered mostly that way can be far off.", "It would be 43% higher without four-phonon scattering, 1% higher with one isotope of each element, and the same by relaxation times. Tunnelling between modes gives 45% of it, or 0.25 W/(m K), which is left out of the shares of the heat above. Our own correction for the longest sound waves, which phono3py's mesh samples poorly, gives 8% of the conductivity. In grains of 100 nm, whose walls scatter every phonon, it is 0.52 W/(m K), or 95% as much. That includes 0.25 W/(m K) of tunnelling, which was calculated again with the walls' scattering added to the modes' widths. Of the heat in those grains, tunnelling aside, half is carried below 31 cm⁻¹ and nine tenths below 324, and the lowest three branches carry 44%. With tunnelling, the conductivity within such a grain is 0.50 W/(m K) along a, 0.50 along b and 0.56 along c. Tunnelling isn't calculated again for the mean values without four-phonon scattering and with one isotope of each element, but is held at 0.25 W/(m K).", "By the fitted force constants, the lowest optical mode at Γ is 29 cm⁻¹, moving the atoms mostly perpendicular to c, with 38% of its kinetic energy on Cs (38% on Cs1), 33% on Br, 17% on Mo and 12% on O; and the lowest mode of the waves that double the cell, at A, is 16 cm⁻¹, moving the atoms mostly perpendicular to c, with 51% of its kinetic energy on Cs (32% on Cs2 and 19% on Cs1), 23% on Mo, 14% on O (12% on O2) and 13% on Br. Under 40 cm⁻¹ the fit can be off by tens of cm⁻¹, and can hide a weak instability. A mode can be low because its atoms are heavy, so these shares needn't show which atom is held most loosely.", "At 300 K its phonons are strongly damped. Heat then also shifts their frequencies, which is left out, and can change the value by a third or more. The widths and the four-phonon share may be too high, and the conductivity too low, since the crystal has stiff bonds, with phonons up to 959 cm⁻¹, and where such bonds swing, as in a molecular ion, this method can overstate four-phonon scattering.", "A separate calculation of its harmonic spectrum, by frozen waves, found no imaginary mode at its own wavevectors."]}, "run_times": {"this_property": ["Drawing of randomly displaced supercells: 2 s on 4 vCPUs (AMD EPYC).", "r²SCAN single point, 50 runs: from 7 s (78 atoms, 2 k-points) to 26 s (130 atoms, 2 k-points) on 16 vCPUs, summing to 13 min.", "r²SCAN DFPT permittivity and Born charges with their ground state (26 atoms, 32 k-points, further k-points of its own for the field's response): 21 s on 16 vCPUs (AMD EPYC).", "phono3py and FourPhonon, phonon Boltzmann transport with three-phonon scattering and randomly sampled four-phonon processes, after a fit of force constants to given forces (26 atoms, 243 three-phonon q-points): 3.6 min on 16 vCPUs (Intel Xeon).", "Together these used 4.6 vCPU-hours."]}}